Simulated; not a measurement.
{"formula": "Rb3BaCe2S6", "space_group": "C2/m", "property": "magnetic moments under pressure", "method": {"name": "r²SCAN+rVV10, from cells of slightly less and more volume with the shape and atoms relaxed, at 0 K", "program": "dft", "known_error": "In our tests of r²SCAN on three strongly magnetic metals, the net moment's fall with pressure was within 12% of the measured one in two of them, but three times too small in YFe₂, and in 29 crystals whose d ln m/d ln V was 1 or more, another meta-GGA found no magnetic order in half, and typically differed by a factor of two in the rest."}, "notes": ["The remaining notes are on the crystal's structure and ground state.", "r²SCAN leaves the 4f electron of trivalent Ce at the Fermi level, which can make an insulator a metal. A partly filled 4f shell has several states in r²SCAN, and a calculation can end in one that is up to 0.1 eV per atom above the lowest.", "r²SCAN+rVV10 can give a metal moments that are too large, or that the real one lacks, and can choose the wrong order."], "caution": "The crystal's structure or ground state is in some doubt; see the notes after the results.", "structure": {"cell": {"a": 7.453, "b": 12.905, "c": 7.986, "beta": 108.26}, "sites": [["Rb", "2a", 0, 0, 0], ["Rb", "4g", 0, 0.3406, 0], ["Ba", "2d", 0, 0.5, 0.5], ["Ce", "4h", 0, 0.1675, 0.5], ["S", "4i", 0.2024, 0, 0.6986], ["S", "8j", 0.2496, 0.3175, 0.7009]], "relaxed_in": "r²SCAN+rVV10", "starting_structure": "a calculated one from the Alexandria database"}, "values": {"log_moment_slope_with_log_volume": 0.33, "hydrostatic_bulk_modulus_GPa": 38.9}, "ground_state": {"method": "r²SCAN+rVV10", "program": "dft", "energy_above_hull_meV_per_atom": 0, "magnetic_order": "antiferromagnetic", "kind_of_order_is_decided_in_this_method": false}, "notes_on_the_results": {"notes": ["With 2% less and more volume (steps of 0.02 in ln V), and the shape and atoms relaxed, in the same magnetic order, the pressure changes by +0.82 and −0.74 GPa, which is a bulk modulus of 38.9 GPa. Each 1% of volume changes a by 0.28%, b by 0.29% and c by 0.43%, and the angles too.", "The integral of the spin density's size, which is 0.11 μB per atom, changes by −0.66% when squeezed and by +0.67% when stretched, so d ln m/d ln V is 0.33.", "The remaining notes are on the crystal's structure and ground state.", "The magnetic order is undecided, since the states that were compared may fill their orbitals differently.", "The ground state's Fermi level lies less than 0.1 eV above a gap of about 1.3 eV, with 2 electrons between them for every 24 atoms, and less than 0.1 eV below a gap of about 0.6 eV, with 2 holes between them for every 24 atoms."]}, "run_times": {"this_property": ["r²SCAN+rVV10 relaxation in a fixed cell, 7 runs (24 atoms, 147 k-points, spin-polarised): from 3.0 min (1 step) to 11 min (5 steps) on 16 vCPUs (Intel Xeon), summing to 49 min."]}}